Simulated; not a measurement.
{"formula": "Yb2S3", "space_group": "R-3c", "property": "a calculation that gave no result", "of": {"calculation": "the analysis of the shells"}, "method": {"name": "the analysis of the shells, for the crystal as relaxed in r²SCAN", "program": "dft"}, "notes": ["The remaining notes are on the crystal's structure and ground state.", "A real form can lie above another if it is made at high pressure or temperature. DFT can also misrank two forms, as r²SCAN puts rutile above anatase, and hcp Co above bcc.", "r²SCAN binds trivalent Yb too weakly, by about 0.6 eV for each Yb atom beyond its usual error, and divalent YbCl₂ by 0.4, in our tests against measurement. It also puts Yb's filled 4f levels too high, which narrows the gap of a compound of divalent Yb or closes it.", "r²SCAN can give a metal moments that are too large, or that the real one lacks, and can choose the wrong order."], "caution": "The crystal's structure or ground state is in some doubt; see the notes after the results.", "structure": {"cell": {"a": 6.807, "c": 18.219}, "sites": [["Yb", "12c", 0, 0, 0.151], ["S", "18e", 0.3028, 0, 0.25]], "relaxed_in": "r²SCAN", "starting_structure": "a measured one from the Crystallography Open Database"}, "ground_state": {"method": "r²SCAN", "program": "dft", "energy_above_hull_meV_per_atom": 96, "magnetic_order": "antiferromagnetic"}, "notes_on_the_results": {"notes": ["The DFT code has no result, since this run didn't finish.", "The remaining notes are on the crystal's structure and ground state.", "Another structure of this formula, one from the Materials Project in space group Pnma, lies 18 meV per atom below the crystal.", "A distortion to a lower symmetry strains the crystal by up to 1.1% and shifts atoms by up to 0.05 Å, which is averaged out in the structure that is given.", "With an open 4f shell on Yb, the crystal may really have a gap: in our tests r²SCAN left none in NaYbS₂, to which HSE06 gave 2.2 eV.", "Spin–orbit coupling takes the ground state's density of states at the Fermi level from 0.38 to 0.47 per eV per atom."]}, "run_times": {"this_calculation": ["r²SCAN single point with density of states, with its SCF unconverged, 3 runs (20 atoms, 726-point k-mesh for the density of states, spin-polarised): from 15 min (144 k-points) to 2.1 h (405 k-points) on 16 vCPUs, summing to 3.2 h.", "r²SCAN single point with density of states (20 atoms, 144 k-points, 726-point k-mesh for the density of states, spin-polarised): 50 min on 32 vCPUs (Intel Xeon).", "r²SCAN single point with density of states, out of memory (20 atoms, 405 k-points, 726-point k-mesh for the density of states, spin-polarised): 6 s on 32 vCPUs (AMD EPYC).", "Together these used 78 vCPU-hours."]}}